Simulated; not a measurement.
{"formula": "SrMg3", "space_group": "R-3m", "property": "relaxed structure and formation energy", "method": {"name": "r²SCAN", "program": "dft", "known_error": "On alloys and other crystals with few anions or none in our tests, it missed measured formation enthalpies by 0.05 eV per atom and volumes by 1.5% on average. Its competing phases and elements may have used any of our builds. Put on one zero, their energies agreed within 0.13 meV per atom in nine of ten, but about one magnetic run in fifty ended in another state."}, "notes": ["A learned potential took the relaxation's first steps, and DFT finished it. No distortion of lower symmetry was looked for, except any that an order of spins or orbitals brings, so the crystal may be unstable against one.", "The hull is built from a list of measured and predicted phases of these elements, in the same method. Most of those were relaxed by a learned potential and then loosely by DFT, which in a few left the potential's cell as it was.", "The states at the Fermi level are averaged over about 0.1 eV.", "A label such as Sr1 counts that element's sites, in the structure's order.", "The formation energy is relative to fcc Sr (ferromagnetic in r²SCAN, unlike the real metal; the moments lower that metal by about 8 meV per Sr atom) and hcp Mg."], "structure": {"cell": {"a": 6.352, "c": 30.552}, "sites": [["Sr", "3a", 0, 0, 0], ["Sr", "6c", 0, 0, 0.143], ["Mg", "3b", 0, 0, 0.5], ["Mg", "6c", 0, 0, 0.3336], ["Mg", "18h", 0.1659, 0.8341, 0.2513]], "relaxed_in": "r²SCAN", "before_relaxation": {"source": "a calculated one from the Alexandria database", "space_group": "C2/m", "cell": {"a": 11.095, "b": 6.317, "c": 10.831, "beta": 109.66}, "sites": [["Sr", "2a", 0, 0, 0], ["Sr", "4i", 0.1431, 0, 0.4294], ["Mg", "2d", 0, 0.5, 0.5], ["Mg", "4i", 0.3329, 0, 0.0007], ["Mg", "4i", 0.4175, 0, 0.7547], ["Mg", "8j", 0.1675, 0.2482, 0.7521]]}}, "values": {"formation_energy_eV_per_atom": -0.081, "energy_above_hull_meV_per_atom": 11, "cohesive_energy_eV_per_atom": 1.81, "band_gap_eV": 0.0, "states_at_fermi_level_per_eV_per_atom": 0.65, "unenhanced_sommerfeld_coefficient_mJ_per_K2_per_mol_of_atoms": 1.52, "density_g_per_cm3": 2.25, "volume_Å3_per_atom": 29.65, "magnetic_order": "none", "dimensions_of_bonding": 3, "is_polar": false, "nearest_neighbours_Å": {"Mg–Mg": 3.1, "Sr–Mg": 3.67}, "neighbours": {"Sr1": "18 Mg (6 at 3.67 and 12 at 4.05 Å) and 2 Sr at 4.37 Å", "Sr2": "12 Mg (6 at 3.68, 3 at 3.74 and 3 at 3.78 Å) and 4 Sr (3 at 3.94 and 1 at 4.37 Å)", "Mg1": "6 Mg at 3.18 Å and 6 Sr at 3.74 Å [icosahedron]", "Mg2": "9 Mg (3 at 3.10, 3 at 3.11 and 3 at 3.67 Å) and 3 Sr at 3.67 Å", "Mg3": "7 Mg at 3.10 to 3.19 Å and 5 Sr (2 at 3.68, 1 at 3.78 and 2 at 4.05 Å) [icosahedron]"}, "lowest_mixture_of_other_formulas": [{"formula": "Sr6Mg23", "space_group": "Fm-3m", "share_of_atoms": 0.659, "formation_energy_eV_per_atom": -0.082, "structure_is_from": "the Materials Project"}, {"formula": "SrMg2", "space_group": "P6_3/mmc", "share_of_atoms": 0.341, "formation_energy_eV_per_atom": -0.111, "structure_is_from": "the Materials Project"}], "energy_above_that_mixture_meV_per_atom": 11}, "notes_on_the_results": {"notes": ["The crystal's relaxation began in space group C2/m with 12 atoms in the primitive cell, and ended within 0.03 Å of the higher symmetry of space group R-3m.", "Learned potentials relaxed some other structures of this formula and put them higher, and DFT didn't calculate them. The nearest are in space groups Fm-3m and P6_3/mmc, and are estimated to lie about 65 and 80 meV per atom higher.", "The relaxed crystal is itself among the listed phases, one from Alexandria.", "No moments survive from a start with parallel spins."]}, "run_times": {"relaxation_and_ground_state": ["The learned potential PET-MAD, first guess at the structure, which DFT may not use (12 atoms): 15 s on 4 vCPUs (AMD EPYC).", "r²SCAN single point, 2 runs (12 atoms): 13 s (98 k-points, light settings) and 34 s (30 k-points, spin-polarised) on 4 vCPUs (AMD EPYC).", "r²SCAN single point (12 atoms, 98 k-points, spin-polarised, light settings): 10 s on 16 vCPUs (AMD EPYC).", "r²SCAN relaxation, 2 runs (12 atoms): 16 s (108 k-points, 6 steps) and 21 s (256 k-points, 5 steps) on 16 vCPUs (AMD EPYC).", "r²SCAN single point with band energies (12 atoms, 147 k-points, bands at 183 k-points): 18 s on 16 vCPUs (AMD EPYC).", "Together these used 21 vCPU-minutes."]}}